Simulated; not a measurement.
{"formula": "K2Mg(CO3)2", "space_group": "R-3m", "property": "the elastic constants, and the bulk, shear and Young's moduli", "method": {"name": "small strains, starting from the crystal as relaxed in SCAN", "program": "VASP 6.6.1", "run_in": "SCAN", "as_run": ["VASP strained the relaxed crystal, in SCAN."], "by_quantity": ["bulk modulus: SCAN, Hill's mean"], "in_general": "The cell is strained slightly along each independent direction, its atoms are relaxed, and the elastic constants are read from the stresses, in the ground state's own method and magnetic order. The moduli are Hill's means for a dense polycrystal at 0 K. They say how a perfect crystal gives at first, and nothing of when it yields or breaks. Our DFT code, VASP or ABINIT gives the forces and stresses, and our own scripts fit the constants to them. Outside our DFT code they also relax the atoms, and they correct VASP's stress for its cutoff."}, "notes": ["VASP strained the relaxed crystal, in SCAN."], "caution": "Some of these results are doubtful; see the notes after them.", "structure": {"cell": {"a": 5.131, "c": 17.071}, "sites": [["K", "6c", 0, 0, 0.2099], ["Mg", "3a", 0, 0, 0], ["C", "6c", 0, 0, 0.4042], ["O", "18h", 0.1446, 0.8554, 0.5945]], "relaxed_in": "SCAN", "starting_structure": "a calculated one from the Materials Project"}, "values": {"bulk_modulus_in_GPa": 69, "shear_modulus_in_GPa": 20, "Young's_modulus_in_GPa": 55}, "notes_on_the_results": {"notes": ["Elastic constants in GPa (atoms relaxed under strains of about 1%, x along a and y in the plane of a and b): C₁₁ = 191, C₁₂ = 56.1, C₁₃ = 35.5, C₃₃ = 67.9, C₄₄ = 2.0, C₁₄ = 1.6.", "A polycrystal, by Hill's mean: bulk modulus 68.8 GPa, shear modulus 20.3 GPa, Young's modulus 55.4 GPa, Poisson's ratio 0.37. The crystal is so anisotropic that the mean is only a rough guide, since Reuss's and Voigt's bounds put the shear modulus between 4.6 and 35.9 GPa."]}, "run_times": {"this_calculation": ["The learned potential PET-OMat, finite-difference Hessian to precondition DFT's relaxation, 5 runs (11 atoms): 10 to 11 s each on 4 vCPUs (AMD EPYC), summing to 51 s.", "VASP, SCAN relaxation in a fixed cell for the elastic constants, 5 runs (11 atoms, 196 k-points): from 96 s (2 steps) to 18 min (13 steps) on 16 vCPUs, summing to 56 min.", "Together these used 15 vCPU-hours."]}}